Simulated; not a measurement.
{"formula": "Nb3MnRh4", "space_group": "Pmma", "property": "electric field gradients and quadrupole couplings", "method": {"name": "r²SCAN", "program": "dft", "known_error": "In our tests on 74 crystals, none a known magnet or with a U, 83 quadrupole couplings lay typically 10% from the measured ones, but small ones can be far off, and in four salts with nearly degenerate d orbitals Fe's Mössbauer splittings were mostly 1.6 to 3 times too large."}, "notes": ["The gradients are those of the magnetic state, whose order, uneven filling of the orbitals or slight distortion can give a site a gradient or an asymmetry that the structure's symmetry forbids. An NQR line leaves out the hyperfine field of that order, which would split it.", "The remaining notes are on the crystal's structure and ground state.", "r²SCAN can give a metal moments that are too large, or that the real one lacks, and can choose the wrong order."], "caution": "Some of these results are doubtful; see the notes after them.", "structure": {"cell": {"a": 9.022, "b": 5.67, "c": 4.765}, "sites": [["Nb", "2a", 0, 0, 0], ["Nb", "2e", 0.25, 0, 0.3885], ["Nb", "2f", 0.25, 0.5, 0.3601], ["Mn", "2b", 0, 0.5, 0], ["Rh", "4h", 0, 0.2545, 0.5], ["Rh", "4k", 0.25, 0.2564, 0.8715]], "relaxed_in": "r²SCAN", "starting_structure": "a calculated one from the Alexandria database"}, "values": {"sites": null}, "ground_state": {"method": "r²SCAN", "program": "dft", "energy_above_hull_meV_per_atom": 18, "magnetic_order": "antiferromagnetic"}, "notes_on_the_results": {"notes": ["The gradients are for atoms at rest. Vzz is the tensor's principal value of largest size, in 10²¹ V/m², and η its asymmetry. C_Q is the size of eQVzz/h, for ⁹³Nb, which has spin 9/2 and Q = −320 mb (Stone, IAEA, INDC(NDS)-0833, 2021). A site's number counts its element's sites in the structure's order. None is given as a value, since a gradient at Nb didn't settle.", "At Nb1, Vzz = +2.89 along b (towards a neighbouring Mn) and η = 0.14, so ⁹³Nb has C_Q = 22.3 MHz and its highest NQR line at 3.72 MHz.", "The gradient at Nb2 didn't settle, since its Vzz of about +0.13 changes by 0.06 on a coarser mesh of k-points.", "At Nb3, Vzz = ±1.98 and η = 0.97, so ⁹³Nb has C_Q = 15.3 MHz and its highest NQR line at 2.35 MHz.", "By Löwdin's projections, Nb1's d orbitals hold 4.25 electrons, and dxy + dx²−y² − (dxz + dyz)/2 − dz² is +0.08, with z along the axis of Vzz; Nb3's d orbitals hold 4.27 electrons, and dxy + dx²−y² − (dxz + dyz)/2 − dz² is −0.22, with z along the axis of Vzz. These counts move charge from anions to cations, so they compare only between sites with like neighbours, and to about 0.03 electron. A positive imbalance makes Vzz more positive, but uneven p orbitals, which aren't counted, often outweigh it.", "Vzz at other sites: Mn −1.49, Rh1 +4.95, Rh2 +3.24.", "At another element's site that isn't called unsure, a coarser mesh of k-points may change the gradient by up to a quarter, or by 0.04 × 10²¹ V/m² where it is small."]}, "run_times": {"this_property": ["r²SCAN single point with electric field gradients, 2 runs (32 atoms, spin-polarised): 64 s (120 k-points) and 2.1 min (224 k-points) on 16 vCPUs (Intel Xeon).", "r²SCAN single point (32 atoms, 180 k-points, spin-polarised): 4.3 min on 16 vCPUs (Intel Xeon).", "Together these used 2.0 vCPU-hours."]}}